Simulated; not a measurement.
{"formula": "FePO4", "space_group": "I-4", "property": "magnetic ground state among collinear orders", "method": {"name": "r²SCAN+U (U = 2.5 eV on Fe)", "program": "dft", "known_error": "On oxides and halides with a U in our tests, it told rightly whether a magnet has a net moment or is an antiferromagnet in 158 of 184, missed measured ordered moments by 0.3 μB on average, and gave an order to 10 of 11 that really have none. Its competing phases and elements may have used any of our builds. Put on one zero, their energies agreed within 0.13 meV per atom in nine of ten, but about one magnetic run in fifty ended in another state."}, "notes": ["The moments are spins alone, and a site's is that within a sphere whose radius is about 0.4 of its atom's shortest bond.", "In our tests on oxides, the gap in r²SCAN with a U missed measured ones by 0.5 eV on average, and was about as often too wide as too narrow."], "caution": "Some of these results are doubtful; see the notes after them.", "values": {"magnetic_order": "antiferromagnetic", "kind_of_order_is_decided_in_this_method": true, "net_moment_μB_per_formula_unit": 0.0, "site_moments_μB": {"Fe": [3.86, -3.86], "O": [0.1, -0.1]}, "list_of_orders": [{"order": "the ground state's order (spins opposed in none of the Fe–Fe pairs at 5.11 Å and all at 5.26 Å)", "energy_meV_per_magnetic_atom": -14.8}, {"order": "spins opposed in all of the Fe–Fe pairs at 5.11 Å and half at 5.26 Å", "energy_meV_per_magnetic_atom": -12.4}, {"order": "spins opposed in half of the Fe–Fe pairs at 5.11 Å and half at 5.26 Å", "energy_meV_per_magnetic_atom": -9.9}, {"order": "parallel spins", "energy_meV_per_magnetic_atom": 0}]}, "structure": {"cell": {"a": 5.107, "c": 7.636}, "sites": [["Fe", "2a", 0, 0, 0], ["P", "2c", 0, 0.5, 0.25], ["O", "8g", 0.1151, 0.281, 0.1361]], "relaxed_in": "r²SCAN+U (U = 2.5 eV on Fe)", "starting_structure": "a calculated one from the Alexandria database"}, "ground_state": {"method": "r²SCAN+U", "program": "dft", "energy_above_hull_meV_per_atom": 28}, "notes_on_the_results": {"notes": ["By their coarse meshes of k-points, the list's energies can be several meV off.", "The crystal lies 28 meV per atom above another structure of this formula, one from the Materials Project in space group P-1.", "Another structure of this formula, a measured one (COD 1518115) in space group P3_121, lies 11 meV per atom below the crystal.", "Spins are parallel out to 5.11 Å, and opposed in all of the Fe–Fe pairs at 5.26 Å and in none at 7.22 Å. The spins form alternating (001) layers, 3.8 Å apart.", "This is the lowest state found from five collinear starts. The list's distances and energies, per Fe, are from rougher runs with fewer k-points, on the structure relaxed from parallel spins. With the full k-points, and relaxed only where that promised a gain, this state lies 14.8 meV per Fe below parallel spins. Relaxing this order promised next to no gain, so its structure is the one to which the parallel start relaxed. The list leaves out the state without moments, which lies at +4326."]}}